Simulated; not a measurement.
{"property": "capture of carriers at a defect's level", "host": "monoclinic HfO₂", "formula": "HfO2", "space_group": "P2_1/c", "defect": "an interstitial Ti", "symbol": "Ti_i", "level": "(+2/+1)", "series": ["Capture at the levels of Ti_i in monoclinic HfO₂", "Capture at the (+2/+1) level of Ti_i in monoclinic HfO₂, alone and with a neighbouring defect", "Capture at the (+2/+1) level of interstitials in monoclinic HfO₂", "Capture at the (+2/+1) level of interstitial Ti, in several hosts"], "method": "Every value is calculated by DFT, and not measured, in our plane-wave PAW DFT code. Each is under its method's name: the screened hybrid HSE06; DD-r²SCAN, which is r²SCAN with a share of 1/ε∞ = 0.22 of unscreened exact exchange; the middle-range hybrid HISS; or plain r²SCAN, whose gap is too narrow. The cell has 144 sites, on r²SCAN's lattice, with one mean-value k-point and smooth cutoffs centred on 510 eV (HSE06 and HISS) and 540 eV (DD-r²SCAN and r²SCAN). Each charge's start came from a search of many sites, shapes and spins in r²SCAN and HSE06. HSE06 relaxed those starts. To find two states that a downhill path joins, one charge's structure is then given the other charge and relaxed. Each method relaxed both states at those spins, and followed each along the line through the minima, with closed shells kept unpolarised. Lower electronic states were searched for at both minima's structures, and not at the other points. The points take a looser SCF tolerance than the default, which moved a test's energy by under 0.2 meV. Where the carrier leaves its orbital on the defect, the difference of the two curves is extended as a straight line. Levels have Kumagai and Oba's correction (Phys. Rev. B 89, 195205), and count from that method's own band edges. The ions beyond the cell are added, as a second vibration that a point charge displaces, to the relaxation energies, Huang–Rhys factors, light, barriers and cross-sections. Cross-sections follow Alkauskas, Yan and Van de Walle (Phys. Rev. B 90, 075202), on each method's anharmonic curves. All take HSE06's electron–phonon coupling with the bands within 26 meV of the edge, uncorrected for the cell's charge, and a point charge's Sommerfeld factor at HSE06's harmonic mean mass. That analysis is by our own code. There is no spin–orbit coupling, dispersion term, vibrational entropy or narrowing of the gap by vibrations.", "lab_check": {"result": "This kind missed most of the marks that were set before it was compared with measurements. Only its levels passed. The figures are HSE06's, mostly for Si, Ge and GaN, and no gate oxide or silicon nitride was checked.", "levels": "Passed in HSE06 and DD-r²SCAN, and missed in the other two. 55 of 57 were found, and missed by 0.13 eV on average (10% of the gap), and by up to 0.67. DD-r²SCAN's missed by 0.13, HISS's by 0.18 and r²SCAN's by 0.28. Differences within a host missed by 0.14 eV, which is 90% of their mean size, though those over 0.2 eV had the right sign in 93% of pairs. The only three in oxides (Ga₂O₃ and ZnO) were all about 0.4 eV too shallow (34 to 71% of their depth). HSE06's gaps of GaN and AlN are 8% too narrow, and the other hybrids' 5 to 16% too wide. Oxides' gaps may be further off.", "relaxation_energies": "Missed. 20 were too large by 0.17 eV on average (53% of the measured mean), as an offset and not a factor, and the other hybrids' were larger still. In GaN about 0.07 eV of that comes from how the measured ones are defined. Changes within a host were good to 28%, and those over 0.1 eV had the right sign in 96% of pairs. Ten phonon energies were 37% too low, largely as they leave out the ions beyond the cell.", "light": "Missed. All 16 energies were too low, by 0.45 eV on average (17%; DD-r²SCAN's missed by 12% and HISS's by 11%) and by up to 1.3 in ZnO, though changes over 0.2 eV within a host all had the right sign. Ten widths in GaN were within 11% on average, but their order was unreliable.", "cross_sections": "Missed badly. 30 of 44 got a value. The 16 that release under three times their relaxation energy were off by a median factor of 10, and by up to 10⁵. The other 14 were off by a median factor of about 6,000, and by up to 10¹⁰ or more, nearly all too low, as were all 7 at attractive centres.", "barriers": "Missed. The cross-sections' own had a value for only 11, which missed by 0.02 eV on average, or as much as their size. Of the 16 classical barriers on the curves, 8 were under 0.1 eV, and the rest were 0.12 to 2.3 eV. So a high barrier or a small cross-section here doesn't show that the real capture is slow."}, "known_error": "A random sample, of 69 levels of 25 defects, was repeated in HSE06 in a cell about twice as large, at one k-point. In gaps over 2 eV the levels moved by 0.3% of the gap on average, the relaxation energies by 1.5% of their mean and the barriers by 5% of theirs. In narrower gaps those were 1.3%, 7% and 27%, the last mostly in a few cases. Cross-sections typically moved under twofold, but at worst by over 10⁵ (in Ge). By the later, fuller set of those repeats, about one in nine distances between the minima, and one in seven Huang–Rhys factors, moved by 10% or more. Searching 26 crossings in all coordinates changed their barriers by about 20% of their mean, and lowered 5 by over 0.1 eV. In a small cell, VASP's HSE06 repeated 172 sums of the two relaxation energies to 0.3% of their mean in the wider gaps, and to 0.5% in the narrower. In one more it ended in another electronic state, and was 55% higher. A barrier that rests on an extended curve is rough. Searching 47 defects again, with three times the random moves, found a state that was over 0.1 eV lower at 5 of their 154 stable charges (3%), all in oxides.", "definitions": "Q is the mass-weighted distance along the straight line from the higher charge's minimum (x = 0) to the lower's (x = 1). A charge's relaxation energy is its energy at the other's structure above its own minimum. Its phonon energy is from the cell's curvature along Q about that minimum, and its Huang–Rhys factor counts the phonons in its relaxation. A barrier on the curves is the least classical energy at which the two states meet, with the carrier at its band's edge. Tunnelling or a crossing off the line can make a real activation energy far lower, and a repulsive centre's field adds to it. Marcus's is (released − λ)²/4λ, for the mean relaxation energy λ, where the two are within twofold. A capture is inverted if it releases more than the final charge's relaxation energy. Light's energies are vertical ones, between the level and that band's edge. They're given where they lie in the gap and both charges keep the carrier on the defect, and don't show that it glows. A width is at half height, for a Gaussian. It takes one vibration along the line for all those in the cell, and so is narrower than they would give wherever soft and stiff ones both take part. A cross-section is for direct capture by many phonons alone, into one final structure, and is the coefficient over √(3kT/m), with the density-of-states mass. It leaves out capture through excited or hydrogen-like states, other vibrations, Auger capture and light, so a real one can be far larger. The carrier is taken to be in its band, though many oxides trap holes by themselves. A host's atom between the sites, with an empty site beside it, has sometimes just swung aside by about 1 Å, with its bonds whole. A small v is a vacancy.", "notes_with_values_in_HSE06_unless_they_name_another_method": ["In this host HSE06 traps a hole with no defect, about 0.11 eV from its band's edge. So a defect binds one only by as much as its level is deeper than that.", "Some of these results are doubtful; see the notes after them."], "band_gap_eV": {"HSE06": 5.72, "DD-r²SCAN": 6.58, "HISS": 6.58, "r²SCAN": 4.59}, "level_above_valence_band_eV": {"HSE06": 4.15, "DD-r²SCAN": 4.61, "HISS": 4.83, "r²SCAN": 3.31}, "distance_between_the_minima_u½Å": {"HSE06": 1.91, "DD-r²SCAN": 1.87, "HISS": 1.84, "r²SCAN": 1.89}, "longest_move_of_an_atom_Å": {"HSE06": 0.14, "DD-r²SCAN": 0.14, "HISS": 0.13, "r²SCAN": 0.14}, "part_of_each_relaxation_energy_from_ions_beyond_the_cell_eV": 0.28, "states": [{"charge": 2, "net_spin_μB": 0, "structure_in_HSE06": "One Ti lies between the sites, with 6 O at 1.93 to 2.49 Å and 2 Hf at 2.53 Å.", "relaxation_energy_eV": {"HSE06": 0.86, "DD-r²SCAN": 0.89, "HISS": 0.9, "r²SCAN": 0.82}, "phonon_energy_meV": {"HSE06": 37, "DD-r²SCAN": 38, "HISS": 40, "r²SCAN": 36}, "Huang_Rhys_factor": {"HSE06": 19.0, "DD-r²SCAN": 19.0, "HISS": 19.0, "r²SCAN": 18.0}}, {"charge": 1, "net_spin_μB": 1, "relaxation_energy_eV": {"HSE06": 0.85, "DD-r²SCAN": 0.88, "HISS": 0.88, "r²SCAN": 0.79}, "phonon_energy_meV": {"HSE06": 36, "DD-r²SCAN": 37, "HISS": 38, "r²SCAN": 35}, "Huang_Rhys_factor": {"HSE06": 19.0, "DD-r²SCAN": 19.0, "HISS": 19.0, "r²SCAN": 18.0}}], "electron_capture": {"reaction": "Ti_i(+2) + e⁻ → Ti_i(+1)", "centre": "attractive", "energy_released_eV": {"HSE06": 1.57, "DD-r²SCAN": 1.97, "HISS": 1.75, "r²SCAN": 1.28}, "barrier_rests_on_an_extended_curve_in": "DD-r²SCAN and r²SCAN", "barrier_on_the_curves_eV": {"r²SCAN": 0.08}, "Marcus's_barrier_eV": {"HSE06": 0.15, "DD-r²SCAN": 0.33, "HISS": 0.2, "r²SCAN": 0.07}, "emitted_light_eV": {"HSE06": 0.72, "DD-r²SCAN": 1.09, "HISS": 0.86, "r²SCAN": 0.49}, "its_width_at_0_K_eV": {"HSE06": 0.49, "DD-r²SCAN": 0.5, "HISS": 0.51}, "absorbed_light_that_frees_the_carrier_eV": {"HSE06": 2.44, "DD-r²SCAN": 2.85, "HISS": 2.65, "r²SCAN": 2.1}, "doubts_on_the_cross_section": "The coupling along the line is very weak, as it is where symmetry forbids it, so other vibrations, or a band just past the edge, may carry the capture. With the coupling at Ti_i(+2) instead, HSE06 gives 1.6e-20 cm². An attractive centre often captures much faster through its hydrogen-like states.", "direct_multiphonon_cross_section_at_300_K_cm²": {"HSE06": 6e-19, "DD-r²SCAN": 1.1e-20, "HISS": 1.6e-19, "r²SCAN": 3.6e-18}, "its_range_among_the_hybrids_in_decades": 1.7, "in_HSE06": {"coupling_eV_per_u½Å": 0.0003, "coupling_taken_at": "Ti_i(+1)", "Sommerfeld_factor_at_300_K": 21.0, "coefficient_at_300_K_cm³_per_s": 5.7e-12, "cross_section_cm²": {"150 K": 6.2e-19, "450 K": 7.8e-19}, "its_activation_energy_near_300_K_eV": 0.01}}, "hole_capture": {"reaction": "Ti_i(+1) + h⁺ → Ti_i(+2)", "centre": "repulsive", "energy_released_eV": {"HSE06": 4.15, "DD-r²SCAN": 4.61, "HISS": 4.83, "r²SCAN": 3.31}, "barrier_on_the_curves_eV": {"HSE06": "over 2.5", "DD-r²SCAN": "over 2.5", "HISS": "over 2.5"}, "Marcus's_barrier_eV": {"HSE06": "over 2.5", "DD-r²SCAN": "over 2.5", "HISS": "over 2.5", "r²SCAN": 1.94}, "emitted_light_eV": {"HSE06": 3.28, "DD-r²SCAN": 3.73, "HISS": 3.93, "r²SCAN": 2.49}, "its_width_at_0_K_eV": {"HSE06": 0.5, "DD-r²SCAN": 0.5, "HISS": 0.51, "r²SCAN": 0.48}, "absorbed_light_that_frees_the_carrier_eV": {"HSE06": 5.0, "DD-r²SCAN": 5.49, "HISS": 5.71, "r²SCAN": 4.1}, "doubts_on_the_cross_section": "In HSE06 the capture releases over three times its relaxation energy, where one vibration gives far too little, and other routes usually take over.", "direct_multiphonon_cross_section_at_300_K_cm²": {"HSE06": "under 1e-24", "DD-r²SCAN": "under 1e-24", "HISS": "under 1e-24", "r²SCAN": "under 1e-24"}, "in_HSE06": {"coupling_eV_per_u½Å": 0.0049, "coupling_taken_at": "Ti_i(+2)", "Sommerfeld_factor_at_300_K": 0.0014}}, "agreement_between_methods": {"the_level_lies": {"in the gap's upper half": "HSE06, DD-r²SCAN, HISS and r²SCAN"}, "the_lower_barrier_on_the_curves_is": {"the electron's": "HSE06, DD-r²SCAN, HISS and r²SCAN"}, "the_electron's_capture_is": {"inverted": "HSE06, DD-r²SCAN, HISS and r²SCAN"}, "the_hole's_capture_is": {"inverted": "HSE06, DD-r²SCAN, HISS and r²SCAN"}, "range_of_λ_among_the_hybrids_as_percent_of_its_mean": 4}, "atoms_in_HSE06": {"orbital_that_takes_the_carrier": "By Löwdin's projections at x = 0.5 and one k-point, which can make like atoms differ, it has 69% on Ti1 (mostly d), and 1% on the half of the atoms that is furthest from the defect.", "bonds_and_near_distances_that_change_most_Å_from_+2_to_+1": ["O1–Ti1 1.925 → 2.021", "O2–Ti1 1.925 → 2.021", "Hf1–O1 2.243 → 2.162", "Hf2–O2 2.243 → 2.162", "Hf4–O7 2.127 → 2.169", "Hf3–O8 2.127 → 2.169"], "columns": "atom | place at x = 0, in Å from the defect's middle | move to x = 1, in Å | moments at x = 0 and 1, in μB | Bader charges likewise", "nearest_atoms": ["Ti1 | 0.00 0.00 0.00 | 0.00 0.00 0.00 | 0.00 0.65 | 1.65 1.35", "O1 | -0.10 -0.83 -1.73 | 0.09 -0.06 -0.08 | 0.00 0.03 | -1.37 -1.40", "O2 | 0.09 0.83 1.73 | -0.09 0.06 0.08 | 0.00 0.03 | -1.37 -1.40", "O3 | 0.52 1.74 -0.85 | 0.01 0.03 -0.02 | 0.00 0.02 | -1.38 -1.39", "O4 | -0.52 -1.74 0.85 | -0.01 -0.03 0.02 | 0.00 0.02 | -1.38 -1.39", "O5 | 2.18 -1.20 -0.10 | 0.02 -0.02 -0.01 | 0.00 0.00 | -1.42 -1.43", "O6 | -2.18 1.20 0.10 | -0.02 0.02 0.01 | 0.00 0.00 | -1.42 -1.43", "Hf1 | 1.87 0.26 -1.69 | -0.03 -0.02 -0.01 | 0.00 0.02 | 2.59 2.54", "Hf2 | -1.87 -0.26 1.69 | 0.03 0.02 0.01 | 0.00 0.02 | 2.59 2.54", "Hf3 | -1.31 -2.50 -1.09 | 0.02 0.06 0.02 | 0.00 0.06 | 2.76 2.74", "Hf4 | 1.31 2.50 1.09 | -0.02 -0.06 -0.02 | 0.00 0.06 | 2.76 2.74", "O7 | 2.32 3.94 -0.11 | 0.00 0.00 0.00 | 0.00 0.00 | -1.40 -1.40", "O8 | -2.32 -3.94 0.11 | 0.00 0.00 0.00 | 0.00 0.00 | -1.40 -1.40"]}, "curves_in_HSE06": {"columns": "x | Q in u½Å | the cell's energy in eV above its own minimum, of Ti_i(+2) | of Ti_i(+1). Brackets mark a point that the curve leaves out, as one charge's electrons are changing their state there or before it, and a dash one that wasn't obtained.", "points": ["-2.03 | -3.88 | 2.603 | –", "-1.50 | -2.86 | 1.404 | –", "-0.99 | -1.89 | 0.605 | (1.906)", "-0.49 | -0.93 | 0.144 | 1.251", "0.00 | 0.00 | 0.000 | 0.567", "0.25 | 0.48 | 0.037 | 0.318", "0.50 | 0.95 | 0.148 | 0.141", "0.75 | 1.43 | 0.329 | 0.035", "1.00 | 1.91 | 0.581 | 0.000", "1.50 | 2.86 | 1.280 | 0.138", "2.04 | 3.89 | 2.323 | 0.597", "2.60 | 4.96 | 3.689 | 1.396", "3.19 | 6.08 | 5.445 | 2.595"]}, "host_crystal": {"primitive_cell_Å": ["5.1136 0.0000 -0.0068", "0.0000 5.1816 0.0000", "-0.8647 0.0000 5.2237"], "supercell_matrix": [[-1, 2, -1], [1, 2, 1], [2, -1, -1]], "nearest_image_Å": 12.4, "means_over_directions_in_r²SCAN": {"optical_permittivity": 4.55, "static_permittivity": 17.6, "mean_longitudinal_optical_phonon_meV": 83}, "masses_of_one_band_and_valley_in_HSE06": {"electron": {"density_of_states": 1.6, "harmonic_mean": 1.3}, "hole": {"density_of_states": 3.1, "harmonic_mean": 2.7}}}, "notes_on_the_results": {"notes_with_values_in_HSE06_unless_they_name_another_method": ["In the search for starts Ti_i(+2) had another spin within 0.1 eV, so its spin is undecided.", "At its own structure Ti_i(+2) has a lower electronic state than the one whose values are given: by 0.03 eV in DD-r²SCAN (net spin 0 μB) and 0.03 eV in HISS (net spin 0 μB).", "At the other charge's structure Ti_i(+2) has a lower electronic state than the one whose values are given: by 0.08 eV in HSE06 (net spin 0 μB), 0.16 eV in DD-r²SCAN (net spin 2 μB), 0.13 eV in HISS (net spin 2 μB) and 0.08 eV in r²SCAN (net spin 0 μB)."]}, "run_times": ["HSE06 relaxation and search for lower electronic states in our DFT code, 3 runs (145 atoms): 58 to 91 s each on one H100.", "HSE06 in our DFT code: both charges' relaxations, the points of both curves, and the searches for lower electronic states (145 atoms): 398 s on one H100.", "HSE06 relaxation of the perfect supercell, and band edges in the primitive cell, in our DFT code (144 atoms): 19 s on one H200.", "HSE06 electron–phonon couplings with the band edges in our DFT code (145 atoms): 185 s on one H100.", "DD-r²SCAN in our DFT code: both charges' relaxations, the points of both curves, and the searches for lower electronic states (145 atoms): 738 s on one H100.", "DD-r²SCAN relaxation of the perfect supercell, and band edges in the primitive cell, in our DFT code (144 atoms): 17 s on one H200.", "HISS in our DFT code: both charges' relaxations, the points of both curves, and the searches for lower electronic states (145 atoms): 903 s on one H100.", "HISS relaxation of the perfect supercell, and band edges in the primitive cell, in our DFT code (144 atoms): 49 s on one H200.", "r²SCAN in our DFT code: both charges' relaxations, the points of both curves, and the searches for lower electronic states (145 atoms): 2,468 s on 32 vCPUs (AMD EPYC).", "r²SCAN relaxation of the perfect supercell, and band edges in the primitive cell, in our DFT code (144 atoms): 20 s on 32 vCPUs (AMD EPYC)."]}